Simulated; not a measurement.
{"material": "amorphous SiO₂/largely crystalline HfO₂ with an oxide layer of 50% V and 50% Y", "family": "dipole layers between amorphous silica and largely crystalline hafnia", "design": {"dopant": "V", "codopant": "Y", "share": 50}, "added_cations_1e14_per_cm2": {"V": 3.63, "Y": 3.63}, "method": "Learned potentials made this structure. NEP89 quenched the two films, and PET-MAD relaxed them, and then, with every mass set to 25 u, melted the middle of the stack at 5000 K, held it at 3200 K for 4.5 ps, cooled it to 1400 K in 9 ps and then to 100 K, and relaxed it. r²SCAN at 500 eV (PAW, Γ point, dipole correction) then relaxed it for up to 12 steps, towards 0.12 eV/Å. Atoms tagged 0 stayed where the potentials put them, and those tagged 2 moved as one body. The undoped stacks' and crystalline oxides' values were calculated beforehand in the DFT code, with the same PAW files. A threshold shift is the vacuum step of a blank, which is the same stack with a layer of HfO₂, less this stack's.", "check_against_measurements": "This method missed its check: for six elements, differences between mean shifts were 0.32 V off, where 0.25 was allowed and predicting no change gives 0.44. That supports a large change's direction, and not its size. The other quantities are unchecked. No measured shift was compared for V. Measured with Y alone, in other stacks: −0.14 V for 0.1 nm of its oxide, and −0.22 V for 0.7 nm (Zheng et al., IEEE Transactions on Electron Devices, 2022).", "limits": "There is no silicon channel, gate metal or fixed charge, and the layer was put at the interface by hand. The potentials have no explicit long-range electrostatics. PET-MAD's energies favour large dipoles more than r²SCAN's do, so it probably exaggerates differences between layers. The slab's free faces can set its gap. The melt's height is fixed by an assumed volume for each oxide, which the added thickness mostly repeats.", "note": "This is one small glass. Its step scatters from glass to glass by 0.6 to 1.2 V, depending on the layer, so only the mean of many is a prediction. A state's shares are as the DFT code divides it among the atoms, and another division would give other shares.", "zero_of_the_shifts": "The blank only adds HfO₂ to HfO₂, which should shift nothing, yet its vacuum step lies 0.26 ± 0.05 V from that of the stack with no layer, for an unknown cause. So the zero of these shifts is unsure by about that much, and those from the blank were mostly more negative than the measured ones. This layer's mean shift is negative from the blank and positive from the stack with no layer, so the calculation doesn't show which way it moves a threshold.", "threshold_shift_of_all_cells_V": {"mean": -0.261, "standard_error": 0.068, "cells": 127, "mean_from_the_stack_with_no_layer": 0.007}, "r2SCAN": {"vacuum_step_hafnia_less_silica_eV": -0.507, "slab_gap_eV": 2.334, "highest_filled_state_shares": {"O": 0.95, "Si": 0.0, "Hf": 0.05, "Y": 0.0, "V": 0.0}, "lowest_empty_state_shares": {"O": 0.27, "Si": 0.02, "Hf": 0.0, "Y": 0.01, "V": 0.71}, "threshold_shift_V": -0.377, "largest_force_left_eV_per_angstrom": 0.328, "dopants": {"V": {"effective_coordination_number": 3.85, "oxygen_bond_angstrom": 1.708, "share_of_its_oxygens_on_Si": 0.25, "share_of_its_oxygens_on_Hf": 0.31}, "Y": {"effective_coordination_number": 5.46, "oxygen_bond_angstrom": 2.269, "share_of_its_oxygens_on_Si": 0.16, "share_of_its_oxygens_on_Hf": 0.47}}, "Si_O_Si_bridges": 45, "oxygens_on_one_Si": 6, "O_O_bonds": 0}, "structure_from_the_learned_potentials": {"cell_angstrom": [10.5, 10.5, 30.0], "elements": "O Si O O O O Si O O O Si O O Si O O Si Si Si O O Si O O O Si Si O Si O O O Si O O Si Si O O Si O Si O Si O O O O Si Si O O Si O O Si O O Si O O O O O O O Si O O O Si O O O Hf O O O O O Hf O O Hf O O Hf O O O Hf O O O Hf O O O Hf O Hf O O O O O O O O O O O Hf O O Hf Hf Hf O O Hf O O Hf Hf Hf Hf Hf Hf Hf O O O Hf Hf Hf O O O O O O Hf O O Y O O O O O O O O V O V O O O Y O Y V O Y V O", "tags": "010010001011001101110100101100110100100110001000000100100001011101101111112212221112112212212112212111222112122222112122222121222111111121111212111111111111111111111111", "positions_angstrom": [[7.891, 5.193, 6.534], [9.29, 1.772, 10.886], [6.822, 0.282, 8.263], [1.609, 0.13, 8.214], [2.016, 1.448, 10.44], [0.536, 1.276, 6.092], [8.693, 3.921, 7.198], [8.406, 7.182, 8.235], [0.907, 7.622, 12.057], [0.491, 7.145, 8.127], [8.701, 4.841, 10.222], [7.848, 1.788, 10.061], [2.058, 3.404, 5.584], [9.74, 7.282, 9.174], [9.697, 6.117, 10.298], [7.219, 9.107, 10.05], [4.563, 2.6, 8.472], [2.446, 7.603, 11.689], [2.321, 4.805, 11.71], [7.209, 5.322, 10.455], [5.439, 8.671, 7.967], [8.586, 9.248, 10.867], [3.94, 5.146, 5.445], [1.858, 6.798, 5.854], [2.229, 5.032, 10.068], [4.308, 0.776, 6.144], [5.777, 5.704, 11.011], [8.197, 8.17, 12.089], [6.03, 9.64, 9.117], [7.02, 7.79, 6.061], [5.84, 9.52, 12.614], [3.973, 0.924, 12.144], [7.302, 1.797, 8.53], [9.776, 8.699, 9.935], [4.41, 7.724, 5.699], [0.564, 7.515, 6.531], [6.589, 8.082, 12.538], [9.622, 7.086, 5.903], [4.414, 2.258, 5.395], [3.291, 2.065, 11.205], [9.04, 0.141, 11.525], [1.221, 1.483, 9.016], [6.127, 2.892, 8.57], [3.434, 6.524, 6.181], [5.6, 4.854, 12.41], [3.928, 3.719, 7.518], [5.436, 10.142, 5.786], [4.317, 1.161, 7.735], [8.194, 6.815, 6.654], [3.628, 3.622, 5.929], [8.135, 2.38, 7.246], [3.306, 8.902, 12.241], [0.884, 2.815, 6.513], [3.536, 6.479, 7.791], [10.213, 1.568, 9.548], [1.424, 10.497, 6.592], [8.848, 4.271, 8.758], [2.868, 0.084, 5.856], [5.616, 8.594, 6.35], [9.108, 3.601, 11.186], [0.703, 9.109, 6.273], [5.752, 7.268, 11.421], [3.023, 3.388, 12.088], [4.835, 9.982, 10.17], [10.112, 3.799, 6.424], [4.197, 2.59, 10.01], [3.273, 6.143, 9.363], [1.507, 2.741, 8.029], [4.698, 5.518, 9.86], [3.938, 5.244, 17.884], [4.489, 9.923, 11.76], [2.854, 7.535, 10.092], [9.001, 5.292, 13.119], [9.038, 7.171, 18.559], [10.158, 0.715, 23.076], [8.41, 10.099, 22.789], [8.873, 1.282, 18.48], [6.658, 9.777, 24.6], [8.409, 7.375, 22.597], [8.406, 2.126, 22.589], [1.994, 4.277, 18.489], [5.438, 0.971, 18.723], [8.598, 9.148, 16.986], [4.907, 8.63, 24.178], [10.05, 6.264, 20.946], [0.939, 3.659, 20.0], [1.407, 8.631, 24.181], [1.407, 4.853, 22.791], [10.184, 2.027, 12.311], [4.907, 10.1, 22.786], [8.407, 3.377, 24.175], [6.563, 1.069, 20.991], [8.408, 4.85, 22.789], [1.463, 0.836, 15.392], [4.921, 5.893, 19.901], [3.159, 2.084, 24.545], [3.162, 7.336, 24.554], [8.473, 9.309, 20.008], [6.658, 5.964, 23.08], [4.192, 2.735, 16.472], [3.18, 7.255, 17.534], [0.872, 8.997, 14.281], [4.905, 4.852, 22.79], [6.654, 7.336, 24.548], [6.657, 2.085, 24.543], [1.622, 6.292, 18.544], [4.448, 7.617, 18.925], [4.904, 7.377, 22.594], [3.053, 2.579, 18.925], [4.905, 2.126, 22.589], [10.154, 2.083, 24.548], [1.407, 10.101, 22.788], [3.157, 0.715, 23.074], [1.404, 7.379, 22.599], [3.192, 1.02, 20.97], [8.372, 0.753, 20.257], [8.409, 8.629, 24.18], [2.411, 9.355, 15.468], [3.156, 9.777, 24.601], [1.404, 2.128, 22.591], [4.906, 3.377, 24.175], [10.159, 9.776, 24.604], [10.155, 7.334, 24.557], [1.351, 6.962, 20.49], [10.157, 5.967, 23.083], [1.454, 1.771, 20.301], [1.406, 3.379, 24.177], [6.659, 0.714, 23.073], [3.156, 5.967, 23.082], [5.489, 1.169, 16.842], [9.04, 0.915, 15.571], [3.168, 5.964, 20.88], [6.81, 2.785, 16.84], [8.411, 7.376, 20.463], [2.373, 1.647, 16.993], [5.512, 4.347, 16.654], [6.657, 4.525, 24.603], [3.625, 7.814, 15.708], [3.72, 0.151, 16.501], [10.243, 0.855, 20.94], [6.715, 6.366, 20.745], [10.157, 4.524, 24.605], [4.86, 2.026, 20.299], [3.155, 4.525, 24.605], [6.555, 7.167, 13.885], [9.901, 7.387, 13.637], [1.648, 8.702, 17.153], [3.056, 6.153, 12.276], [0.938, 4.659, 12.551], [4.577, 5.339, 15.044], [8.745, 9.274, 14.214], [5.276, 3.921, 19.88], [6.445, 10.354, 15.663], [1.208, 0.819, 18.449], [8.506, 6.153, 17.235], [6.898, 4.544, 14.906], [8.112, 9.959, 15.645], [9.903, 3.254, 14.559], [9.213, 4.704, 17.656], [9.132, 6.628, 15.756], [9.187, 2.731, 16.829], [6.749, 5.825, 17.385], [10.384, 0.474, 13.883], [9.929, 3.903, 13.013], [0.94, 8.706, 19.979], [10.385, 9.517, 18.336], [5.895, 5.496, 14.024], [1.164, 3.32, 17.007]]}, "structure_after_r2SCAN": {"cell_angstrom": [10.5, 10.5, 30.0], "elements": "O Si O O O O Si O O O Si O O Si O O Si Si Si O O Si O O O Si Si O Si O O O Si O O Si Si O O Si O Si O Si O O O O Si Si O O Si O O Si O O Si O O O O O O O Si O O O Si O O O Hf O O O O O Hf O O Hf O O Hf O O O Hf O O O Hf O O O Hf O Hf O O O O O O O O O O O Hf O O Hf Hf Hf O O Hf O O Hf Hf Hf Hf Hf Hf Hf O O O Hf Hf Hf O O O O O O Hf O O Y O O O O O O O O V O V O O O Y O Y V O Y V O", "tags": "010010001011001101110100101100110100100110001000000100100001011101101111112212221112112212212112212111222112122222112122222121222111111121111212111111111111111111111111", "positions_angstrom": [[7.891, 5.193, 6.534], [9.289, 1.747, 10.854], [6.822, 0.282, 8.263], [1.609, 0.13, 8.214], [2.012, 1.476, 10.435], [0.536, 1.276, 6.092], [8.693, 3.921, 7.198], [8.406, 7.182, 8.235], [0.933, 7.69, 12.161], [0.491, 7.145, 8.127], [8.635, 4.906, 10.196], [7.847, 1.833, 10.055], [2.058, 3.404, 5.584], [9.74, 7.282, 9.174], [9.697, 6.126, 10.291], [7.228, 9.089, 10.024], [4.563, 2.6, 8.472], [2.447, 7.647, 11.707], [2.34, 4.839, 11.665], [7.165, 5.457, 10.395], [5.439, 8.671, 7.967], [8.584, 9.262, 10.848], [3.94, 5.146, 5.445], [1.858, 6.798, 5.854], [2.246, 5.043, 10.027], [4.308, 0.776, 6.144], [5.782, 5.81, 11.101], [8.203, 8.254, 12.114], [6.03, 9.64, 9.117], [7.02, 7.79, 6.061], [5.863, 9.645, 12.628], [3.967, 0.968, 12.143], [7.302, 1.797, 8.53], [9.782, 8.705, 9.931], [4.41, 7.724, 5.699], [0.564, 7.515, 6.531], [6.603, 8.199, 12.602], [9.622, 7.086, 5.903], [4.414, 2.258, 5.395], [3.282, 2.1, 11.201], [9.006, 0.168, 11.485], [1.221, 1.483, 9.016], [6.127, 2.892, 8.57], [3.434, 6.524, 6.181], [5.708, 5.004, 12.531], [3.928, 3.719, 7.518], [5.436, 10.142, 5.786], [4.317, 1.161, 7.735], [8.194, 6.815, 6.654], [3.628, 3.622, 5.929], [8.135, 2.38, 7.246], [3.347, 8.93, 12.206], [0.884, 2.815, 6.513], [3.536, 6.479, 7.791], [10.198, 1.576, 9.504], [1.424, 10.497, 6.592], [8.848, 4.271, 8.758], [2.868, 0.084, 5.856], [5.616, 8.594, 6.35], [8.951, 3.719, 11.249], [0.703, 9.109, 6.273], [5.761, 7.38, 11.493], [3.027, 3.425, 12.084], [4.856, 10.026, 10.169], [10.112, 3.799, 6.424], [4.192, 2.614, 10.005], [3.275, 6.186, 9.372], [1.507, 2.741, 8.029], [4.688, 5.616, 9.953], [3.849, 5.802, 17.781], [4.504, 9.974, 11.76], [2.792, 7.564, 10.09], [9.089, 5.522, 13.163], [9.007, 7.569, 18.487], [10.291, 1.434, 22.974], [8.544, 10.818, 22.687], [9.102, 1.73, 18.371], [6.792, 10.496, 24.499], [8.542, 8.094, 22.495], [8.539, 2.844, 22.488], [1.919, 4.905, 18.351], [5.075, 1.332, 18.643], [8.844, 9.645, 16.937], [5.04, 9.348, 24.076], [10.179, 6.944, 20.861], [0.905, 4.343, 19.904], [1.54, 9.35, 24.08], [1.54, 5.572, 22.69], [10.202, 2.106, 12.193], [5.04, 10.819, 22.684], [8.54, 4.095, 24.074], [6.682, 1.774, 20.784], [8.541, 5.569, 22.687], [1.039, 1.195, 15.726], [5.058, 6.519, 19.702], [3.292, 2.803, 24.443], [3.295, 8.054, 24.452], [8.628, 9.904, 19.91], [6.791, 6.683, 22.978], [4.209, 3.177, 16.505], [3.236, 7.771, 17.386], [0.781, 9.486, 14.16], [5.038, 5.571, 22.688], [6.787, 8.055, 24.447], [6.79, 2.803, 24.441], [1.63, 6.921, 18.458], [4.603, 8.171, 18.703], [5.037, 8.095, 22.492], [3.054, 3.325, 18.895], [5.038, 2.845, 22.487], [10.287, 2.802, 24.446], [1.54, 10.82, 22.687], [3.29, 1.434, 22.972], [1.537, 8.098, 22.497], [3.327, 1.739, 20.893], [8.524, 1.343, 20.172], [8.542, 9.348, 24.078], [2.317, 9.854, 15.37], [3.289, 10.496, 24.5], [1.537, 2.847, 22.49], [5.039, 4.095, 24.073], [10.292, 10.494, 24.503], [10.288, 8.052, 24.456], [1.491, 7.601, 20.402], [10.29, 6.685, 22.981], [1.564, 2.511, 20.287], [1.539, 4.098, 24.076], [6.792, 1.432, 22.972], [3.289, 6.686, 22.98], [5.439, 1.509, 16.791], [8.503, 1.337, 15.431], [3.349, 6.622, 20.755], [6.781, 3.032, 17.012], [8.514, 7.984, 20.382], [2.342, 2.191, 16.956], [5.547, 4.664, 16.971], [6.79, 5.244, 24.501], [3.504, 8.286, 15.518], [3.622, 0.765, 16.073], [10.365, 1.536, 20.863], [6.802, 6.978, 20.658], [10.29, 5.243, 24.503], [4.951, 2.642, 20.117], [3.288, 5.244, 24.503], [6.61, 7.332, 13.968], [9.902, 7.738, 13.725], [1.728, 9.229, 17.118], [3.055, 6.18, 12.258], [0.91, 4.694, 12.403], [4.688, 5.624, 15.188], [8.584, 9.553, 14.233], [5.474, 4.496, 19.315], [6.282, 10.314, 16.032], [1.444, 1.391, 18.542], [8.453, 6.531, 17.232], [7.021, 4.764, 15.122], [7.963, 10.225, 15.687], [9.892, 3.321, 14.42], [9.082, 5.031, 17.627], [9.108, 6.998, 15.748], [9.155, 3.107, 16.656], [6.692, 6.358, 17.428], [10.144, 0.863, 13.978], [9.875, 4.088, 12.9], [1.088, 9.336, 19.904], [10.563, 10.206, 18.269], [5.999, 5.649, 14.18], [1.139, 3.84, 16.885]]}, "run_times": ["melt and quench of 2 cells with the learned potential PET-MAD, 64 runs (168 atoms): 2,280 to 5,525 s each on 4 vCPUs (AMD EPYC, Intel Xeon).", "r²SCAN relaxation, 128 runs (168 atoms): 89 to 735 s each on 16 vCPUs (AMD EPYC, Intel Xeon).", "HSE06 single point, 4 runs (168 atoms): 454 to 712 s each on 16 vCPUs (AMD EPYC)."]}